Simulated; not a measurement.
{"formula": "C15H11BrO", "space_group": "P-1", "property": "band gap", "method": {"name": "HSE06, without phonons or spin–orbit coupling, but for the values that name the coupling", "program": "dft", "known_error": ""}, "notes": ["Coordinates of k are in the reciprocal axes of the conventional cell."], "structure": {"cell": {"a": 5.8, "b": 7.485, "c": 13.227, "alpha": 80.92, "beta": 89, "gamma": 86.49}, "sites": [["C", "2i", 0.0064, 0.1553, 0.1727], ["C", "2i", 0.014, 0.7859, 0.5509], ["C", "2i", 0.0745, 0.1661, 0.3496], ["C", "2i", 0.0742, 0.8022, 0.7344], ["C", "2i", 0.0968, 0.2779, 0.6168], ["C", "2i", 0.1572, 0.2585, 0.5201], ["C", "2i", 0.1731, 0.3084, 0.7956], ["C", "2i", 0.2282, 0.0799, 0.161], ["C", "2i", 0.245, 0.331, 0.6926], ["C", "2i", 0.2985, 0.0909, 0.339], ["C", "2i", 0.3105, 0.3575, 0.8703], ["C", "2i", 0.3727, 0.0466, 0.2453], ["C", "2i", 0.4061, 0.5442, 0.2587], ["C", "2i", 0.459, 0.4046, 0.6667], ["C", "2i", 0.4798, 0.5668, 0.1569], ["H", "2i", 0.0087, 0.2505, 0.8165], ["H", "2i", 0.0794, 0.7503, 0.3591], ["H", "2i", 0.2469, 0.7428, 0.7254], ["H", "2i", 0.2431, 0.4847, 0.2794], ["H", "2i", 0.2512, 0.34, 0.9493], ["H", "2i", 0.2871, 0.048, 0.0874], ["H", "2i", 0.3331, 0.275, 0.4927], ["H", "2i", 0.3747, 0.5224, 0.0996], ["H", "2i", 0.4147, 0.0652, 0.4036], ["H", "2i", 0.4551, 0.0138, 0.7631], ["H", "2i", 0.4809, 0.5779, 0.412], ["O", "2i", 0.2226, 0.7815, 0.5321], ["Br", "2i", 0.1888, 0.7998, 0.9441]], "relaxed_in": "r²SCAN+rVV10", "starting_structure": "a measured one from the Crystallography Open Database"}, "values": {"band_gap_eV": 2.99, "gap_type": "direct", "valence_top_at": "zone-boundary point k = (0.5, 0.5, 0.5)", "conduction_bottom_at": "zone-boundary point k = (0.5, 0.5, 0.5)", "least_direct_gap_eV": 2.99, "band_gap_with_spin_orbit_eV": 2.99}, "ground_state": {"method": "r²SCAN+rVV10", "program": "dft", "energy_above_hull_meV_per_atom": 209, "band_gap_eV": 2.3, "magnetic_order": "none"}, "notes_on_the_results": {"notes": ["The conduction bands are as low at a point near k = (0.3, 0.41, 0.62), to within 0.01 eV.", "Spin–orbit coupling doesn't change the gap in r²SCAN on this structure, and so is taken not to change HSE06's."]}, "run_times": {"this_property": ["HSE06 single point with band energies (56 atoms, 18 k-points, bands at 7 k-points): 69 s on 32 vCPUs (Intel Xeon).", "r²SCAN single point, 2 runs (56 atoms): 5 s (18 k-points) and 14 s (80 k-points) on 16 vCPUs (AMD EPYC).", "r²SCAN single point with band energies, 3 runs (56 atoms, 18 k-points): from 6 s (bands at 15 k-points) to 34 s (bands at 105 k-points) on 16 vCPUs, summing to 55 s.", "r²SCAN+SOC single point with band energies (56 atoms, 18 k-points, with a search for the band edges over many further k-points): 39 s on 16 vCPUs (Intel Xeon).", "Together these used 67 vCPU-minutes.", "Of these, the runs added for a study of the band edges with spin–orbit coupling (methods run: r²SCAN, r²SCAN+SOC) used 30 vCPU-minutes.", "A calculation may also rest on runs that weren't added for it."]}}